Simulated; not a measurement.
{"formula": "Zn2GaO2N", "space_group": "Cmc2_1", "property": "phonon spectrum", "method": {"name": "harmonic phonons by finite displacements in r²SCAN", "program": "The DFT code for the forces and phonopy 4.13 for the interpolation, with our own scripts for the force constants and sums", "known_error": "In our tests of r²SCAN on insulators without moments, the highest optical frequency at Γ, without any longitudinal shift, was typically 1.3% from the measured one (91 crystals) and the entropy at 298 K 1.2% (62), with nine in ten within about 6 and 4%, but one soft polar mode was 30% too low."}, "notes": ["The force constants are from frozen waves at 8 distinct wavevectors, on a superlattice that is at least 11 Å across.", "The LO–TO splitting is from Born charges and ε∞ found by perturbation theory with r²SCAN.", "The optical frequencies at Γ are without the shift of the longitudinal modes.", "The sums over the modes are given whether or not the crystal survives to each temperature, and leave out anharmonicity and thermal expansion.", "An instability between the calculated wavevectors could be missed, as could a weak one to a uniform strain.", "The Debye temperature is that of a Debye spectrum with the same mean frequency, and can lie far from the usual one, which rests on the sound waves.", "The dispersion's lines are in the reciprocal axes of the conventional cell, and run from Γ up to the wave that doubles the primitive cell. A point with * is interpolated, which is least sure for the lowest branches, and can make a real mode imaginary. At ζ = 0 the longitudinal modes have their shift for that direction.", "Wavevectors q are in the reciprocal axes of the conventional cell.", "The remaining notes are on the crystal's structure and ground state.", "The gap of an oxide of Zn, Cd, In or tetravalent Sn in r²SCAN is often half the real one."], "values": {"has_imaginary_modes": false, "highest_frequency_cm-1": 739, "optical_frequencies_at_gamma_cm-1": [106, 107, 147, 150, 158, 167, 172, 175, 200, 204, 236, 237, 251, 265, 307, 370, 404, 409, 412, 430, 432, 458, 465, 501, 514, 526, 555, 574, 604, 629, 651, 694, 721], "highest_longitudinal_frequency_at_gamma_cm-1": 739, "frequencies_at_zone_boundary_cm-1": {"q = (0, 0, 1/2)": [81, 81, 83, 83, 108, 108, 126, 126, 183, 183, 188, 188, 203, 203, 258, 258, 295, 295, 391, 391, 420, 420, 445, 445, 462, 462, 512, 512, 549, 549, 590, 590, 647, 647, 731, 731], "q = (1, 0, 0)": [89, 94, 94, 102, 123, 135, 137, 150, 160, 184, 186, 190, 196, 198, 235, 251, 279, 298, 369, 402, 413, 417, 428, 461, 466, 489, 496, 527, 537, 577, 589, 633, 634, 654, 695, 720], "q = (1/2, 1/2, 0)": [94, 97, 102, 108, 108, 133, 145, 146, 158, 175, 186, 190, 201, 203, 242, 257, 262, 298, 384, 384, 424, 425, 443, 444, 467, 469, 496, 523, 543, 577, 588, 610, 637, 680, 696, 723], "q = (1, 0, 1/2)": [117, 117, 120, 120, 123, 123, 136, 136, 148, 148, 149, 149, 237, 237, 239, 239, 296, 296, 414, 414, 416, 416, 420, 420, 479, 479, 517, 517, 544, 544, 604, 604, 644, 644, 722, 722], "q = (1/2, 1/2, 1/2)": [118, 118, 120, 120, 128, 128, 136, 136, 142, 142, 152, 152, 228, 228, 252, 252, 292, 292, 405, 405, 414, 414, 442, 442, 470, 470, 507, 507, 557, 557, 598, 598, 647, 647, 723, 723]}, "dispersion_cm-1": {"(ζ, 0, 0)": {"ζ = 0": [0, 0, 0, 106, 107, 147, 150, 158, 167, 172, 175, 200, 204, 236, 239, 251, 265, 307, 370, 404, 409, 420, 432, 458, 465, 486, 501, 526, 555, 574, 594, 629, 631, 651, 694, 721], "ζ = 1/2*": [52, 52, 106, 120, 131, 132, 135, 147, 155, 164, 184, 185, 194, 234, 239, 251, 272, 302, 369, 406, 415, 418, 432, 459, 468, 486, 511, 513, 546, 575, 591, 632, 635, 652, 695, 721], "ζ = 1": [89, 94, 94, 102, 123, 135, 137, 150, 160, 184, 186, 190, 196, 198, 235, 251, 279, 298, 369, 402, 413, 417, 428, 461, 466, 489, 496, 527, 537, 577, 589, 633, 634, 654, 695, 720]}, "(0, ζ, 0)": {"ζ = 0": [0, 0, 0, 106, 107, 147, 150, 160, 167, 172, 175, 200, 204, 236, 237, 252, 265, 308, 370, 404, 412, 430, 432, 458, 465, 482, 501, 514, 555, 574, 583, 604, 629, 690, 694, 726], "ζ = 1/2*": [77, 87, 104, 114, 116, 122, 137, 147, 155, 177, 181, 196, 204, 230, 235, 253, 257, 297, 382, 386, 413, 431, 444, 454, 459, 473, 488, 515, 552, 577, 585, 613, 636, 681, 696, 723], "ζ = 1": [89, 94, 94, 102, 123, 135, 137, 150, 160, 184, 186, 190, 196, 198, 235, 251, 279, 298, 369, 402, 413, 417, 428, 461, 466, 489, 496, 527, 537, 577, 589, 633, 634, 654, 695, 720]}, "(0, 0, ζ)": {"ζ = 0": [0, 0, 0, 106, 107, 147, 150, 158, 167, 175, 175, 200, 205, 236, 237, 251, 266, 307, 404, 409, 412, 429, 430, 458, 465, 484, 501, 514, 526, 566, 574, 604, 649, 651, 721, 739], "ζ = 1/4*": [38, 46, 101, 102, 111, 127, 129, 149, 153, 168, 173, 198, 198, 249, 249, 252, 281, 298, 397, 398, 413, 426, 440, 454, 461, 476, 505, 514, 534, 561, 580, 600, 648, 649, 724, 739], "ζ = 1/2": [81, 81, 83, 83, 108, 108, 126, 126, 183, 183, 188, 188, 203, 203, 258, 258, 295, 295, 391, 391, 420, 420, 445, 445, 462, 462, 512, 512, 549, 549, 590, 590, 647, 647, 731, 731]}}, "density_of_states": {"bin_width_cm-1": 40, "percent_of_modes": [0, 2, 10, 15, 8, 4, 7, 4, 0, 4, 10, 8, 5, 5, 5, 4, 4, 2, 4]}, "mean_frequency_cm-1": 350, "mean_frequency_by_element_cm-1": {"Zn": 183, "Ga": 242, "O": 447, "N": 600}, "debye_temperature_of_the_mean_frequency_K": 672, "widest_gap_cm-1": 61, "branch_groups": [{"branches": 18, "range_cm-1": [0, 308], "kinetic_energy_percent": {"Zn": 62, "Ga": 29}}, {"branches": 18, "range_cm-1": [369, 739], "kinetic_energy_percent": {"O": 61, "N": 30}}], "zero_point_energy_meV_per_atom": 65.2, "vibrational_free_energy_meV_per_atom": {"50 K": 65, "100 K": 63, "200 K": 54, "298 K": 37, "600 K": -52, "1000 K": -224}, "vibrational_entropy_J_per_K_mol_atoms": {"50 K": 1.2, "100 K": 5.1, "200 K": 13.2, "298 K": 20.1, "600 K": 35.1, "1000 K": 47.3}, "isochoric_heat_capacity_J_per_K_mol_atoms": {"50 K": 3.2, "100 K": 8.3, "200 K": 15.3, "298 K": 19.2, "600 K": 23.2, "1000 K": 24.3}, "isochoric_specific_heat_at_298_K_J_per_g_K": 0.467, "mean_on_site_force_constant_N_per_m": {"Zn": 167, "Ga": 324, "O": 200, "N": 317}, "rms_displacement_along_one_axis_at_298_K_Å": {"Zn": 0.08, "Ga": 0.067, "O": 0.076, "N": 0.073}, "rms_displacement_along_one_axis_at_0_K_Å": {"Zn": 0.042, "Ga": 0.037, "O": 0.053, "N": 0.05}, "rms_displacement_by_axis_at_298_K_Å": {"Zn": {"a": 0.078, "b": 0.079, "c": 0.082}, "Ga": {"a": 0.07, "b": 0.067, "c": 0.066}, "O": {"a": 0.074, "b": 0.075, "c": 0.077}, "N": {"a": 0.078, "b": 0.072, "c": 0.069}}}, "structure": {"cell": {"a": 9.607, "b": 5.59, "c": 5.229}, "sites": [["Zn", "8b", 0.1613, 0.1707, 0], ["Ga", "4a", 0, 0.3443, 0.4941], ["O", "8b", 0.1602, 0.1729, 0.6118], ["N", "4a", 0, 0.3433, 0.1331]], "relaxed_in": "r²SCAN", "starting_structure": "a calculated one from the Alexandria database"}, "ground_state": {"method": "r²SCAN", "program": "dft", "energy_above_hull_meV_per_atom": 18, "magnetic_order": "none"}, "notes_on_the_results": {"notes": ["The zone's boundary is listed only where a wave doubles the cell. The softest mode there has 59% of its kinetic energy on Zn, 26% on Ga and 10% on O, and moves the atoms mostly along a."]}, "run_times": {"this_property": ["r²SCAN single point (12 atoms, 256 k-points): 20 s on 4 vCPUs (AMD EPYC).", "r²SCAN single point, 124 runs: from 9 s (12 atoms, 256 k-points) to 70 s (48 atoms, 64 k-points) on 16 vCPUs, summing to 56 min.", "r²SCAN DFPT permittivity and Born charges with their ground state (12 atoms, 5×5×5 k-mesh, further k-points of its own for the field's response): 55 s on 16 vCPUs (AMD EPYC).", "phonopy, phonon spectrum and thermal properties from given force constants (12 atoms): 4 s on 4 vCPUs (AMD EPYC).", "phonopy, phonon density of states from given force constants (12 atoms): 2 s on 4 vCPUs (AMD EPYC).", "phonopy, phonon dispersion from given force constants (12 atoms): 2 s on 4 vCPUs (AMD EPYC).", "Together these used 15 vCPU-hours."]}}